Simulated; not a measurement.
{"formula": "Cu4In3AlSe8", "space_group": "P1", "property": "surface energy and band edges", "of": {"face": "(1 1 -2)", "terminations": ["4 Se (out of 5 Se), with 3 Se at 0.18 Å beneath it as cut", "Se (out of 5 Se), with Cu4In3Al at 2.37 Å beneath it as cut"]}, "method": {"name": "r²SCAN on a slab", "program": "dft"}, "notes": ["The cut shares one plane's atoms unevenly between the two sides, and a face that ends in a whole plane can have very different values.", "The cut breaks 4.4 In–Se (2.60 to 2.62 Å), 3.5 Cu–Se (2.42 to 2.43 Å) and 0.9 Al–Se (2.42 Å) bonds per nm², for the two new faces together.", "The slab's two sides differ, so its energy and stress are their means, and any pair of numbers is in the order of the terminations.", "The slab is bare and stoichiometric. A learned potential (PET-OMat) chose its cut.", "The remaining notes are on the crystal's structure and ground state.", "r²SCAN puts Cu's and Ag's filled d levels too high, so such a compound's gap is typically 0.6 to 1.1 eV too narrow, and can close."], "caution": "Some of these results are doubtful; see the notes after them.", "structure": {"cell": {"a": 5.749, "b": 7.049, "c": 10.761, "alpha": 90.12, "beta": 74.51, "gamma": 65.94}, "sites": [["Cu", "1a", 0, 0, 0], ["Cu", "1a", 0.1216, 0.1317, 0.6359], ["Cu", "1a", 0.4911, 0.5154, 0.5113], ["Cu", "1a", 0.6203, 0.6337, 0.1257], ["In", "1a", 0.2436, 0.2579, 0.2559], ["In", "1a", 0.3764, 0.3822, 0.8757], ["In", "1a", 0.8658, 0.8826, 0.3855], ["Al", "1a", 0.7485, 0.7571, 0.7556], ["Se", "1a", 0.0646, 0.8212, 0.5824], ["Se", "1a", 0.192, 0.929, 0.1792], ["Se", "1a", 0.3131, 0.0494, 0.815], ["Se", "1a", 0.4141, 0.2142, 0.461], ["Se", "1a", 0.5906, 0.3169, 0.0656], ["Se", "1a", 0.7085, 0.4501, 0.6821], ["Se", "1a", 0.7719, 0.5723, 0.317], ["Se", "1a", 0.912, 0.7076, 0.9435]], "relaxed_in": "r²SCAN", "starting_structure": "a calculated one from the Materials Project", "slab": {"atoms": 96, "thickness_A": 19.9, "surface_cell": {"a": 7.05, "b": 16.26, "gamma": 90.0}}}, "values": {"mean_surface_energy_J_per_m2": null, "ionisation_energy_eV": null, "electron_affinity_eV": null}, "ground_state": {"method": "r²SCAN", "program": "dft", "energy_above_hull_meV_per_atom": 3, "magnetic_order": "none"}, "notes_on_the_results": {"notes": ["As cut, the slab seems to have an electric field inside, from a polar cut or from charge that passes between its sides, and it wasn't relaxed. Another termination of this face needn't have one. Such a field tilts a slab's levels, and makes its energy depend on its thickness. So its figures are unreliable, and none is given as a value."], "on_the_method": {"known_error": "None applies, since it gives no value."}}, "run_times": {"this_property": ["The learned potential PET-OMat, first guess at the structure, which DFT may not use (16 atoms): 7 s on 4 vCPUs (AMD EPYC).", "The learned potential PET-OMat, screening and relaxations of candidate slabs, 5 runs (at most 128 atoms): from 89 s (1 face) to 7.9 min (20 faces) on 16 vCPUs (AMD EPYC), summing to 14 min.", "r²SCAN single point, 27 runs: from 21 s (16 atoms, 80 k-points) to 15 min (144 atoms, 20 k-points, cell with vacuum) on 16 vCPUs (AMD EPYC), summing to 98 min.", "r²SCAN single point, 4 runs (16 atoms, cell with vacuum): from 28 s (9 k-points) to 49 s (20 k-points) on 4 vCPUs (AMD EPYC), summing to 2.6 min.", "r²SCAN relaxation in a fixed cell, 6 runs (cell with vacuum): from 17 s (16 atoms, 16 k-points, 5 steps) to 5.5 min (144 atoms, 4 k-points, 7 steps) on 16 vCPUs (AMD EPYC), summing to 11 min.", "r²SCAN single point with band energies, 4 runs: from 16 s (16 atoms, 60 k-points, bands at 1 k-point) to 11 min (144 atoms, 5 k-points, bands at 14 k-points, cell with vacuum) on 16 vCPUs (AMD EPYC), summing to 14 min.", "r²SCAN single point with band energies (16 atoms, 48 k-points, bands at 1 k-point): 43 s on 4 vCPUs (AMD EPYC).", "HSE06 single point (16 atoms, 48 k-points): 54 s on 32 vCPUs (AMD EPYC).", "HSE06 single point, 2 runs (16 atoms, 9 k-points, cell with vacuum): 35 to 38 s each on 16 vCPUs (AMD EPYC).", "Together these used 37 vCPU-hours.", "These runs were for 8 cuts of its faces together."]}}